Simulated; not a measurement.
{"formula": "AgFe(SeO3)2", "space_group": "Pna2_1", "property": "refractive index and optical absorption", "method": {"name": "r²SCAN+U by independent particles, moved to HSE06's gap, without excitons, local fields, phonons or spin–orbit coupling", "program": "dft", "known_error": "We have no test on magnets, and in our tests on 54 other crystals with direct gaps over 1.2 eV, it missed the refractive index measured below the gap by 3% on average."}, "notes": ["In a magnet one shift for all transitions is crude, and those within an ion's own shell, which colour many such crystals, are missing.", "The onsets share the error of HSE06's gap. In our tests on 44 magnetic insulators of 3d metals, HSE06 missed the measured gap, mostly an edge of absorption, by 0.7 eV on average, and was usually too wide.", "Coordinates of k are in the reciprocal axes of the conventional cell.", "The remaining notes are on the crystal's structure and ground state.", "In our tests on oxides, the gap in r²SCAN with a U missed measured ones by 0.5 eV on average, and was about as often too wide as too narrow.", "r²SCAN+U can choose the wrong magnetic order, or give one to a crystal that really has none."], "structure": {"cell": {"a": 13.939, "b": 5.279, "c": 7.684}, "sites": [["Ag", "4a", 0.1202, 0.1247, 0], ["Fe", "4a", 0.1263, 0.7949, 0.4857], ["Se", "4a", 0.0276, 0.3071, 0.6689], ["Se", "4a", 0.2218, 0.2763, 0.3058], ["O", "4a", 0.0109, 0.5821, 0.5554], ["O", "4a", 0.037, 0.0953, 0.5004], ["O", "4a", 0.0869, 0.7585, 0.2314], ["O", "4a", 0.164, 0.8396, 0.7403], ["O", "4a", 0.2145, 0.4895, 0.4752], ["O", "4a", 0.2396, 1.0012, 0.4145]], "relaxed_in": "r²SCAN+U (U = 2.5 eV on Fe)", "starting_structure": "a measured one from the Crystallography Open Database"}, "values": {"refractive_index_at_long_wavelengths": 2.02, "electronic_permittivity": 4.09, "refractive_index_at_589_nm": 2.1, "refractive_index_at_589_nm_by_polarisation": {"along a": 2.05, "along b": 2.14, "along c": 2.1}, "birefringence_at_long_wavelengths": 0.08, "birefringence_at_589_nm": 0.093, "abbe_number": 16, "onset_of_direct_absorption_at_1_per_μm_eV": 3.1, "onset_above_band_gap_eV": 0.02, "onset_of_direct_absorption_at_10_per_μm_eV": 3.75, "direct_absorption_at_589_nm_per_μm": 0, "efficiency_of_an_ideal_solar_cell_0.5_μm_thick_by_direct_absorption_percent": 3.4}, "ground_state": {"method": "r²SCAN+U", "program": "dft", "energy_above_hull_meV_per_atom": 0, "magnetic_order": "antiferromagnetic"}, "notes_on_the_results": {"notes": ["Every transition is moved up by 1.01 eV, which makes the least direct gap 3.09 eV, as in HSE06. That is also its band gap, to within 0.02 eV.", "The transition across r²SCAN+U's least direct gap, at the zone-boundary point k = (0, 0.5, 0), is weak: its Kane energy 2|p|²/m is 0.09 eV, as a mean over polarisations (0.02 along a, 0.17 along b and 0.10 along c). That is summed over the 2 transitions within about 0.03 eV of the lowest. No transition at that point up to 3.0 eV higher has a mean Kane energy of 1 eV.", "Some polarisation reaches 1 per μm at 3.09 eV, and at 3.24 eV all of them do, a spread of 0.16 eV. By axis, it is first reached at 3.24 eV along a, 3.09 eV along b and 3.10 eV along c.", "Up to 10 eV, the mean ε₂, smoothed, has peaks of 4.1 at 5.9 eV and 4.0 at 6.7 eV.", "Sunlight (AM1.5G) offers 1.4 mA/cm² above the band gap of 3.08 eV, of which a film 500 nm thick on a mirror, with no reflection at its front, absorbs 1.3. With only the radiative loss of a perfect absorber with that gap, a film's efficiency would be 3.4%."]}, "run_times": {"this_property": ["HSE06 single point with band energies (40 atoms, 18 k-points, bands at 8 k-points, spin-polarised): 4.2 min on 32 vCPUs (AMD EPYC).", "r²SCAN+U single point with independent-particle optics, 2 runs (40 atoms, 72 k-points, spin-polarised): 3.7 min (1 k-point for the optics, 77 empty bands) and 55 min (140 empty bands) on 16 vCPUs (AMD EPYC).", "Together these used 18 vCPU-hours."]}}